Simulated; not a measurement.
{"formula": "Rh5Zn6", "space_group": "Immm", "property": "orbital make-up of the electronic states", "method": {"name": "r²SCAN, with Löwdin's projections of the states", "program": "our DFT code", "known_error": "In our tests on 61 crystals, our DFT code and VASP agreed within 0.05 eV on a centre and 1 point on a share nine times in ten, but another choice of orbitals often changes a share by 10 to 60% of itself, and typically moves a centre by 0.1 eV, or by 0.3 for an early metal's d and 0.7 for a metal's p."}, "notes": ["Our DFT code projects the states on free atoms' orbitals, made orthogonal by Löwdin's method, and our own script averages over energy, so counts and shares are approximate.", "A shell's centre is the mean energy of the middle 80% of its filled states, over all its element's atoms, and its marks are the means around their 10% and 90% points. Its count includes its share of the bonds, so a formally empty shell has one too.", "In our tests against measurement (in arXiv:1505.05245 and arXiv:2007.11150), r²SCAN put the d states of Zn and Cd 1.6 to 3.2 eV too high.", "Energies are from the Fermi level, and states are counted down to −12 eV, or −17 for Zn 3d. A shell may have gaps between its marks, so its centre is a mean and needn't be a level. Weight in a distant band can pull a mark far out, and the centre too.", "Densities of states are of both spins, and are converged to about 5%, except beside narrow peaks and in dips. Those at the Fermi level are averaged over about 0.1 eV, so beside a steep edge they take in its tail.", "The rest of the states lies in shells that aren't named, such as most elements' outer s, or in no orbital, as between the atoms. Most metals' empty p shells aren't projected on, so their neighbours' counts and shares take in part of that weight."], "values": {"filled_shells": {"Rh 4d": {"electrons_per_atom": 8.8, "centre_eV": -1.96, "lower_mark_eV": -4.7, "upper_mark_eV": -0.5}, "Zn 3d": {"electrons_per_atom": 10.0, "centre_eV": -6.79, "lower_mark_eV": -7.2, "upper_mark_eV": -6.0}}, "states_at_the_fermi_level_per_eV_per_atom": 0.51, "mean_states_per_eV_per_atom_in_ranges_from_the_fermi_level": {"−1.5 to 0 eV": 1.23, "−0.3 to 0 eV": 0.69, "0 to 0.3 eV": 0.43, "0 to 1.5 eV": 0.28}, "shares_at_the_fermi_level_percent": {"Rh 4d": 71, "Zn 3d": 2, "the rest": 27}, "states_at_the_fermi_level_per_eV_per_atom_of_its_element": {"Rh 4d": 0.8, "Zn 3d": 0.02}}, "structure": {"cell": {"a": 4.193, "b": 5.917, "c": 12.497}, "sites": [["Rh", "2a", 0, 0, 0], ["Rh", "4i", 0, 0, 0.3287], ["Rh", "4j", 0.5, 0, 0.1634], ["Zn", "4h", 0, 0.2336, 0.5], ["Zn", "8l", 0, 0.2601, 0.1606]], "relaxed_in": "r²SCAN", "starting_structure": "a calculated one from the Alexandria database"}, "ground_state": {"method": "r²SCAN", "program": "our DFT code", "energy_above_hull_meV_per_atom": 67, "magnetic_order": "none"}, "notes_on_the_results": {"notes": ["Within 1.5 eV of the Fermi level the density of states, per eV and atom and averaged over about 0.1 eV, is highest (1.64) at −0.50 eV. Within 1.5 eV of the Fermi level it is lowest (0.17) at +0.80 eV."]}, "run_times": {"this_property": ["Our DFT code, r²SCAN single point with density of states (11 atoms, 9×9×9 k-mesh, 17×17×17 k-mesh for the density of states): 34 s on 16 vCPUs (AMD EPYC)."]}}